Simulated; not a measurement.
{"material": "amorphous Bi₅₃Ti₂₉La₁₈ oxide", "family": "optical oxide films and glasses", "design": {"base": "Bi", "second": "La", "second_percent": 18, "third": "Ti", "third_percent": 29, "fourth": null, "fourth_percent": 0}, "nominal_atomic_percent": {"Bi": 20.04, "La": 6.81, "O": 62.19, "Ti": 10.96}, "method": "One cell of this glass, which learned potentials quenched from the melt and DFT then relaxed. One cell's values scatter about the glass's. Springs kept the hot anions from pairing. So fast a quench leaves more disorder than a real glass has, and the composition may really crystallise or unmix. VASP then calculated the cells in r²SCAN+rVV10 at one k-point, without spin. A cell counts as relaxed if no force is over 0.15 eV/Å. A learned potential proposes how the ions follow a strain or a field, and directions in which it slides are pinned. That can leave one cell's modulus a fifth too high. The moduli are Voigt's averages, an upper bound. Neighbours are counted within 1.32 times the cation's usual distance to its three nearest anions, and their means are over the cations. The mean bond length averages each kind of bond's median. The formation energy is from the elements' crystals and molecules, whose runs had their own cutoff and k-meshes, with no correction. The electrons' responses are plain r²SCAN's. The spectrum is of independent electrons on a finer mesh, with the empty bands raised by HSE06's shift. Tauc's line is fitted where α is 30,000 to 200,000 per cm, and no gap is given where it ends well below the cells' lowest transitions. The index is at 633 nm, from ε∞ in a finite field, with that spectrum's dispersion.", "check_against_measurements": {"summary": "Against measurements on dense films and bulk glasses of oxides and oxynitrides, this method's mean error, and its root-mean-square error in a change, were: density 1% low and 5% (45 cases); Young's modulus 18% low and 21% (29 cases); index 1% high and 3% (34 cases); dielectric constant κ 3% low and 37% (76 cases); Tauc gap 13% low and 23% (31 cases, and 1 with no value). Over amorphous materials of all sorts, they were 1% high and 2% for 50 bond lengths, and 1% high and 13% for 53 coordination numbers. No formation energy or thermal conductivity was compared.", "properties": {"density": {"bar": "met", "least_change_taken_as_resolved": "12%"}, "Young's modulus": {"bar": "missed, with an error in a change of 21% (23% among films), against a bar of 11% and 64% for predicting no change", "least_change_taken_as_resolved": "26%"}, "refractive index": {"bar": "missed, with an error in a change of 4.1% among films, against a bar of 3.5% and 19% for predicting no change", "least_change_taken_as_resolved": "7%"}, "dielectric constant κ": {"bar": "missed, with an error in a change of 37% (45% among films), against a bar of 15% and 90% for predicting no change", "least_change_taken_as_resolved": "57%"}, "Tauc gap": {"bar": "missed, with an error in a change of 23%, against a bar of 9% and 39% for predicting no change", "least_change_taken_as_resolved": "26%"}, "mean bond length": {"bar": "missed, with an error in a change of 2.7% among films, against a bar of 2% and 22% for predicting no change", "least_change_taken_as_resolved": "4%"}, "mean coordination number": {"bar": "missed, with an error in a change of 13% (15% among films), against a bar of 10% and 69% for predicting no change", "least_change_taken_as_resolved": "17%"}}}, "atoms_in_the_cell": {"Bi": 21, "La": 7, "O": 64, "Ti": 11}, "density_g_per_cm3": 7.271, "youngs_modulus_gpa": 62.707, "mean_coordination": 5.615, "mean_bond_length_angstrom": 2.252, "formation_energy_ev_per_atom": -2.398, "bulk_modulus_gpa": 61.811, "shear_modulus_gpa": 23.558, "failures": [], "structure_from_the_learned_potential": {"cubic_cell_side_angstrom": 11.7, "positions_angstrom": {"Bi": [[3.743, 2.633, 6.138], [10.541, 0.858, 8.546], [5.946, 8.513, 9.719], [2.057, 1.67, 8.934], [8.926, 6.637, 9.301], [11.654, 1.017, 0.598], [2.583, 7.928, 5.376], [7.708, 6.928, 1.157], [9.576, 4.428, 3.609], [8.124, 10.683, 7.405], [6.457, 1.365, 4.504], [4.116, 7.037, 1.995], [2.716, 3.841, 0.679], [3.776, 0.533, 2.177], [1.058, 5.66, 3.375], [5.424, 6.539, 6.745], [0.375, 7.983, 0.327], [9.653, 10.041, 10.847], [8.511, 1.212, 2.014], [11.178, 4.299, 10.89], [8.104, 2.227, 10.728]], "La": [[0.213, 4.762, 6.827], [5.011, 0.678, 9.966], [5.375, 4.653, 9.983], [6.176, 9.249, 4.104], [0.625, 9.155, 8.684], [8.012, 3.484, 7.424], [9.333, 7.387, 5.626]], "O": [[6.475, 2.6, 9.408], [10.549, 7.864, 10.131], [7.168, 9.513, 11.087], [4.877, 10.403, 2.358], [1.687, 11.658, 2.746], [8.928, 1.717, 4.15], [0.039, 0.495, 4.619], [2.581, 2.413, 4.349], [6.892, 7.164, 5.366], [6.468, 6.757, 10.718], [9.375, 3.452, 9.607], [11.492, 2.973, 4.441], [10.058, 2.413, 1.137], [3.827, 0.872, 7.678], [6.278, 8.277, 1.821], [2.573, 10.481, 9.61], [1.284, 6.991, 8.002], [1.645, 7.723, 3.405], [1.419, 5.463, 11.468], [5.998, 10.974, 8.241], [4.6, 9.562, 11.373], [0.543, 2.527, 10.779], [6.14, 0.25, 0.288], [0.118, 9.94, 11.202], [1.855, 5.68, 5.277], [4.289, 7.713, 4.061], [9.778, 5.981, 7.502], [11.27, 9.528, 2.918], [8.699, 9.213, 4.195], [3.512, 5.742, 9.123], [6.627, 5.387, 7.994], [1.881, 7.932, 10.512], [10.034, 0.017, 6.332], [8.429, 0.897, 8.419], [3.631, 2.648, 9.962], [1.611, 9.9, 4.832], [9.983, 11.473, 1.93], [2.03, 9.264, 1.265], [5.817, 5.783, 2.523], [7.079, 3.873, 0.29], [4.47, 9.636, 6.151], [9.308, 8.448, 1.35], [1.842, 2.925, 7.25], [6.682, 11.175, 5.635], [11.079, 9.005, 6.326], [0.844, 11.115, 7.308], [5.346, 4.975, 5.36], [10.762, 5.763, 4.77], [6.795, 3.631, 3.23], [6.463, 2.292, 6.278], [1.095, 2.538, 1.986], [7.898, 8.284, 8.437], [4.455, 0.728, 5.157], [2.936, 5.18, 2.462], [8.231, 4.601, 5.238], [10.065, 0.565, 10.73], [10.224, 2.735, 6.744], [10.134, 10.406, 8.773], [4.561, 5.031, 0.435], [3.128, 0.111, 0.168], [8.312, 6.216, 3.234], [7.599, 10.561, 2.184], [4.693, 2.634, 1.541], [0.496, 4.801, 9.145]], "Ti": [[9.364, 9.746, 2.61], [1.294, 9.801, 2.976], [5.816, 4.017, 1.579], [6.196, 10.249, 0.905], [6.731, 5.269, 4.19], [1.872, 6.199, 9.552], [4.932, 11.238, 6.666], [2.843, 10.045, 11.297], [1.098, 1.805, 3.653], [0.042, 10.619, 5.842], [10.365, 1.616, 5.293]]}}, "structure_relaxed_by_dft": {"cubic_cell_side_angstrom": 11.643, "positions_angstrom": {"Bi": [[3.395, 3.201, 5.834], [10.436, 0.829, 8.549], [5.753, 8.602, 9.589], [2.272, 1.508, 9.0], [8.721, 6.544, 9.219], [11.581, 0.766, 0.568], [2.604, 8.01, 5.374], [7.684, 6.942, 1.166], [9.564, 4.387, 3.596], [8.139, 10.514, 7.186], [6.117, 1.557, 4.592], [4.029, 6.983, 1.978], [2.887, 3.692, 0.757], [3.76, 0.585, 1.712], [1.175, 5.339, 3.487], [5.427, 6.568, 6.72], [0.08, 7.912, 0.442], [9.329, 9.852, 10.658], [8.381, 1.277, 2.262], [11.249, 4.088, 11.023], [8.251, 2.245, 10.901]], "La": [[0.165, 4.761, 6.947], [5.613, 0.781, 9.589], [5.444, 4.691, 9.966], [6.076, 9.276, 4.051], [0.444, 8.904, 8.623], [7.992, 3.427, 7.382], [9.41, 7.382, 5.451]], "O": [[6.686, 2.842, 9.321], [10.332, 7.731, 10.168], [6.811, 10.079, 10.711], [4.805, 10.469, 2.382], [1.496, 11.553, 2.613], [8.843, 1.898, 4.356], [0.26, 0.573, 4.777], [2.529, 2.571, 3.981], [6.902, 7.248, 5.338], [6.528, 6.957, 10.712], [9.546, 3.276, 9.635], [11.403, 2.941, 4.31], [9.794, 2.374, 0.99], [3.947, 0.541, 7.969], [6.295, 8.428, 1.724], [2.462, 9.911, 9.411], [1.3, 6.803, 7.977], [1.627, 7.452, 3.494], [1.638, 5.161, 11.497], [6.053, 10.696, 7.982], [4.443, 9.317, 11.406], [0.555, 2.264, 10.678], [5.482, 0.329, 0.336], [11.55, 9.84, 11.211], [2.067, 5.087, 5.39], [4.265, 7.702, 4.026], [9.795, 6.136, 7.444], [11.186, 9.366, 2.796], [8.579, 9.331, 4.075], [3.587, 5.78, 9.114], [6.71, 5.492, 7.976], [1.642, 7.706, 10.555], [10.065, 11.624, 6.261], [8.286, 0.787, 8.25], [3.831, 2.587, 10.021], [1.664, 9.851, 4.74], [10.013, 11.635, 2.427], [1.938, 9.041, 1.279], [5.909, 5.915, 2.525], [7.22, 3.987, 0.292], [4.299, 9.582, 5.989], [9.255, 8.532, 1.221], [1.874, 2.839, 7.296], [6.481, 11.235, 5.447], [11.117, 8.928, 6.234], [0.87, 10.981, 7.382], [5.401, 5.013, 5.288], [10.881, 5.711, 4.788], [7.134, 3.853, 3.193], [6.26, 2.383, 6.439], [0.858, 2.45, 1.815], [7.808, 8.362, 8.525], [4.19, 0.904, 5.319], [3.108, 5.076, 2.518], [8.306, 4.761, 5.295], [9.851, 0.438, 10.69], [10.275, 2.711, 6.784], [9.973, 10.279, 8.626], [4.657, 4.944, 0.484], [2.626, 11.558, 11.592], [8.445, 6.369, 3.279], [7.647, 10.714, 1.775], [5.047, 2.637, 1.926], [0.498, 4.747, 9.241]], "Ti": [[9.327, 9.839, 2.55], [1.272, 9.747, 2.891], [5.996, 4.084, 1.648], [6.03, 10.253, 0.829], [6.845, 5.447, 4.209], [1.898, 6.089, 9.578], [4.776, 11.2, 6.582], [2.674, 9.761, 11.133], [1.052, 1.745, 3.491], [0.124, 10.602, 5.871], [10.392, 1.632, 5.318]]}}, "run_times": ["melt and quench on the learned potential PET-MAD-S 1.6 (with VASP's single points, to correct its pressure), 6 runs (98 to 103 atoms): 6,577 to 7,721 s each on 4 vCPUs (AMD EPYC).", "r²SCAN+rVV10 relaxation in VASP, 6 runs (98 to 103 atoms): 1,768 to 7,919 s each on 16 vCPUs (AMD EPYC, Intel Xeon).", "r²SCAN response to a field in VASP, with no result, 2 runs: 6,994 to 7,253 s each on 16 vCPUs (AMD EPYC).", "r²SCAN+rVV10 elastic constants in VASP, 6 runs (98 to 103 atoms): 1,418 to 3,267 s each on 16 vCPUs (AMD EPYC, Intel Xeon).", "HSE06 levels in VASP, 4 runs (98 to 103 atoms): 351 to 478 s each on 16 vCPUs (AMD EPYC).", "r²SCAN optical spectrum in VASP, 4 runs (98 to 103 atoms): 844 to 1,046 s each on 16 vCPUs (AMD EPYC, Intel Xeon).", "r²SCAN response to a field in VASP, 2 runs (98 atoms): 2,777 to 3,045 s each on 16 vCPUs (AMD EPYC).", "r²SCAN response to a field in VASP (again, by damped steps, as the Born charges had missed their sum rule), 2 runs (98 atoms): 2,860 to 3,810 s each on 16 vCPUs (AMD EPYC, Intel Xeon).", "r²SCAN+rVV10 force constants in VASP, 2 runs (98 atoms): 955 to 1,038 s each on 16 vCPUs (AMD EPYC)."]}